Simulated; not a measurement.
{"formula": "Cu2P8Se3I2", "space_group": "Pbcm", "property": "band gap", "method": {"name": "HSE06, without phonons or spin–orbit coupling, but for the values that name the coupling", "program": "dft", "known_error": "In our tests on 80 compounds of Cu or Ag, HSE06 missed the measured gap by 0.35 eV on average, and was usually too narrow."}, "notes": ["The change that spin–orbit coupling makes to the gap is from HSE06 made self-consistent with it.", "Coordinates of k are in the reciprocal axes of the conventional cell."], "values": {"band_gap_eV": 2.19, "gap_type": "indirect, but nearly direct", "valence_top_at": "Γ", "conduction_bottom_at": "zone-boundary point k = (0.5, 0, 0)", "least_direct_gap_eV": 2.22, "least_direct_gap_at": "zone-boundary point k = (0.5, 0, 0)", "band_gap_with_spin_orbit_eV": 2.03, "gap_type_with_spin_orbit": "direct, or nearly so", "least_direct_gap_with_spin_orbit_eV": 2.03}, "structure": {"cell": {"a": 9.112, "b": 12.362, "c": 13.79}, "sites": [["Cu", "4d", 0.0049, 0.1259, 0.25], ["Cu", "4d", 0.1935, 0.4183, 0.25], ["P", "8e", 0.0757, 0.1932, 0.108], ["P", "8e", 0.1856, 0.0689, 0.0191], ["P", "8e", 0.2362, 0.1676, 0.6126], ["P", "8e", 0.4523, 0.2448, 0.5798], ["Se", "4c", 0.9044, 0.25, 0], ["Se", "8e", 0.3986, 0.0786, 0.1065], ["I", "4d", 0.0998, 0.9233, 0.25], ["I", "4d", 0.281, 0.6173, 0.25]], "relaxed_in": "r²SCAN+rVV10", "starting_structure": "a calculated one from the Materials Project"}, "ground_state": {"method": "r²SCAN+rVV10", "program": "dft", "energy_above_hull_meV_per_atom": 0, "band_gap_eV": 1.46, "band_gap_with_spin_orbit_eV": 1.37, "magnetic_order": "none"}, "run_times": {"this_property": ["HSE06 single point with band energies (60 atoms, 4 k-points, bands at 1 k-point): 67 s on 32 vCPUs (Intel Xeon).", "HSE06 single point (60 atoms, 4 k-points): 93 s on 32 vCPUs (Intel Xeon).", "HSE06+SOC single point (60 atoms, 4 k-points): 7.7 min on 32 vCPUs (Intel Xeon).", "Together these used 5.5 vCPU-hours."]}}